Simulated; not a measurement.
{"formula": "Rb2V3O8", "space_group": "P4bm", "property": "a calculation that gave no result", "of": {"calculation": "magnetocrystalline anisotropy", "settings": {"functional": "r2SCAN", "self-consistent": false}}, "method": {"name": "magnetocrystalline anisotropy, for the crystal as relaxed in r²SCAN+U (U = 1 eV on V)", "program": "dft"}, "notes": ["The remaining notes are on the crystal's structure and ground state.", "r²SCAN+U can choose the wrong magnetic order, or give one to a crystal that really has none.", "A U can give moments to a compound with one d electron that really has none, as it does the metal SrVO₃, and VO₂, whose ions really pair."], "caution": "The crystal's structure or ground state is in some doubt; see the notes after the results.", "structure": {"cell": {"a": 8.898, "c": 5.614}, "sites": [["Rb", "4c", 0.1698, 0.6698, 0], ["V", "2a", 0, 0, 0.4695], ["V", "4c", 0.3664, 0.8664, 0.4749], ["O", "2a", 0, 0, 0.7546], ["O", "2b", 0.5, 0, 0.3594], ["O", "4c", 0.3703, 0.8703, 0.7655], ["O", "8d", 0.085, 0.1929, 0.3672]], "relaxed_in": "r²SCAN+U (U = 1 eV on V)", "starting_structure": "a calculated one from the Materials Project"}, "ground_state": {"method": "r²SCAN+U", "program": "dft", "energy_above_hull_meV_per_atom": 0, "magnetic_order": "ferromagnetic", "kind_of_order_is_decided_in_this_method": false}, "notes_on_the_results": {"notes": ["The anisotropy is not settled, since the spins' response to spin–orbit coupling could not be solved in second variation. Self-consistent runs, which don't need that response, weren't made.", "The remaining notes are on the crystal's structure and ground state.", "The magnetic order is undecided, since the lowest states are too close to rank with confidence."]}, "run_times": {"this_calculation": ["r²SCAN single point with force-theorem magnetic anisotropy, stopped by an error (26 atoms, 36 k-points, spin-polarised): 83 s on 16 vCPUs (AMD EPYC).", "r²SCAN single point (26 atoms, 36 k-points, spin-polarised): 81 s on 4 vCPUs (AMD EPYC).", "pymatgen, Ewald sums of magnetic dipoles: 1 s on 4 vCPUs (AMD EPYC).", "Together these used 28 vCPU-minutes."]}}